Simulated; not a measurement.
{"formula": "MgIr5Ga4", "space_group": "P4/mmm", "property": "electric field gradients and quadrupole couplings", "method": {"name": "r²SCAN", "program": "dft", "known_error": "These runs use's own PAW data, which differ from the ground state's."}, "notes": ["The gradients are for atoms at rest. Vzz is the tensor's principal value of largest size. A coupling is the size of eQVzz/h, for the isotope's tabulated quadrupole moment Q (Stone, IAEA, INDC(NDS)-0833, 2021). A site's number counts its element's sites in the structure's order.", "Spin–orbit coupling is left out, which can move the gradients at and beside Ir. In our tests it moved some heavy elements' by next to nothing, and Bi's in Bi₂Se₃ by over half."], "caution": "Some of these results are doubtful; see the notes after them.", "structure": {"cell": {"a": 3.035, "c": 15.172}, "sites": [["Mg", "1a", 0, 0, 0], ["Ir", "1d", 0.5, 0.5, 0.5], ["Ir", "2h", 0.5, 0.5, 0.1076], ["Ir", "2h", 0.5, 0.5, 0.3028], ["Ga", "2g", 0, 0, 0.1979], ["Ga", "2g", 0, 0, 0.3995]], "relaxed_in": "r²SCAN", "starting_structure": "a calculated one from the Alexandria database"}, "values": {"sites": {"Mg": {"Vzz_1e21_V_per_m2": 0.52, "asymmetry": 0.0, "isotope": "25Mg", "quadrupole_coupling_size_MHz": 2.52, "highest_NQR_line_MHz": 0.757}, "Ir1": {"Vzz_1e21_V_per_m2": -4.81, "asymmetry": 0.0, "Vzz_axis": "along c", "isotope": "191Ir", "quadrupole_coupling_size_MHz": 94.9, "highest_NQR_line_MHz": 47.5}, "Ir2": {"Vzz_1e21_V_per_m2": 4.74, "asymmetry": 0.0, "Vzz_axis": "along c", "isotope": "191Ir", "quadrupole_coupling_size_MHz": 93.5, "highest_NQR_line_MHz": 46.7}, "Ir3": {"Vzz_1e21_V_per_m2": -5.24, "asymmetry": 0.0, "Vzz_axis": "along c", "isotope": "191Ir", "quadrupole_coupling_size_MHz": 103, "highest_NQR_line_MHz": 51.7}, "Ga1": {"Vzz_1e21_V_per_m2": -0.22, "asymmetry": 0.0, "isotope": "69Ga", "quadrupole_coupling_size_MHz": 0.928, "highest_NQR_line_MHz": 0.464}, "Ga2": {"Vzz_1e21_V_per_m2": 0.13, "asymmetry": 0.0, "isotope": "69Ga", "quadrupole_coupling_size_MHz": 0.553, "highest_NQR_line_MHz": 0.277}}}, "ground_state": {"method": "r²SCAN", "program": "dft", "energy_above_hull_meV_per_atom": 32, "magnetic_order": "none"}, "notes_on_the_results": {"notes": ["By Löwdin's projections in the DFT code, Ir1's d orbitals hold 8.14 electrons, and dxy + dx²−y² − (dxz + dyz)/2 − dz² is 0.00, with z along the axis of Vzz; Ir2's d orbitals hold 8.34 electrons, and dxy + dx²−y² − (dxz + dyz)/2 − dz² is −0.05, with z along the axis of Vzz; Ir3's d orbitals hold 8.14 electrons, and dxy + dx²−y² − (dxz + dyz)/2 − dz² is −0.01, with z along the axis of Vzz. These counts move charge from anions to cations, so they compare only between sites with like neighbours, and to about 0.03 electron. A positive imbalance makes Vzz more positive, but uneven p orbitals, which aren't counted, often outweigh it.", "The gradient at Ir1, Ir2 and Ir3 is less sure than the known error says.", "At Mg, Ga1 and Ga2, a coarser mesh of k-points may change the gradient by up to a quarter, or by 0.04 × 10²¹ V/m² where it is small."]}, "run_times": {"this_property": ["r²SCAN single point with electric field gradients (10 atoms, 2,888 k-points): 1.9 min on 4 vCPUs (Intel Xeon).", "r²SCAN single point with electric field gradients on a coarser k-mesh as a check (10 atoms, 1,350 k-points): 70 s on 4 vCPUs (Intel Xeon).", "r²SCAN single point (10 atoms, 676 k-points): 14 s on 4 vCPUs (AMD EPYC).", "Together these used 13 vCPU-minutes."]}}